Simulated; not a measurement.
{"property": "binding of a point defect to a dislocation", "host": "GaAs", "host_structure": "zinc-blende", "dislocation": "Frank partial of vacancy type", "burgers_vector": "1/3⟨111⟩, 3.27 Å long", "line": "⟨110⟩", "fault_plane": "{111}", "core": "As core", "form": "a bonding that the learned potential proposed, split or spread over 10 Å", "defect": "Bi in place of As", "series": ["Substitutes for As, and its vacancy, at the Frank partial of vacancy type (As core) in GaAs, by defect", "Bi in place of As at the dislocations of GaAs, by dislocation"], "definition": "The defect's energy in the perfect crystal less that at its best place found at the core, each over the same cell without it, so that a positive value means attraction. The defect is defined by the atoms added and removed, and may take any shape. The main value has the Fermi level 58% of the way up each method's own gap, which is about as near to the middle as the clean cores stay neutral in both r²SCAN and HSE06, and on each side the charge that HSE06 makes stable there, among those found. The cores' own bands keep their filling.", "cell": "A periodic cell of 616 atoms, 16.0 Å long along the line, has two straight dislocations of opposite sign, joined by a ribbon of intrinsic stacking fault. Each lies 18 Å from the nearest other, and the cell was strained to cancel its mean stress, except along the line. The two cores are chemically unlike, and can carry opposite charges, which shifts each one's electrostatic potential. One dislocation takes the defect.", "method": "Plane-wave PAW DFT in our DFT code, at 0 K, with no vibrations or spin–orbit coupling. Every run has a cutoff of 330 eV (the middle of its fade, and below the program's default for many elements), with our DFT code's larger frozen core for As, and Gaussian smearing of 0.01 eV. r²SCAN relaxed the structures, at its own lattice. The values in HSE06 and a dielectric-dependent r²SCAN hybrid (8.6% exact exchange, which is 1/ε∞ in r²SCAN) are single points on those. Each supercell's energy follows our DFT code's search for lower electronic states, magnetic ones included. The reference is a perfect supercell of 576 atoms with the same length along the line. Forces are under 0.02 eV/Å, at the k-point (¼, ¼, ¼). Charged cells have Kumagai and Oba's correction, with r²SCAN's static permittivity (a mean of 13.7), and the two cells are aligned by the potential at the atoms farthest from the cores. A charge counts only where our own test finds its carriers bound to the defect, and not spread through the cell or along a core. A carrier that only a hybrid's own relaxation would trap is missed.", "search": "At the core the learned potential PET-MAD made 69 relaxations, from unlike sites and from random leaps. At each charge of the main search another learned potential relaxed 49 starts. DFT relaxed 40 structures: the lowest of those and some sites picked for their strain or bonding, and at other charges its own lowest and some with a bond opened, and some in or beside the form in which the clean core traps a pair of carriers. The perfect crystal was searched likewise, with 3 in DFT.", "known_errors": "This kind of calculation missed its small check against measurements. In Si, r²SCAN binds neutral O 44% and neutral B 90% more strongly than measured, and neutral Au 53% more weakly, though measurements average over sites. A weaker check of sites, mostly against images of nitride alloys, passed with 9 of 10: in eight cases in GaN, AlN and diamond (four from one experiment) r²SCAN puts the solute on the observed side of the core, as its size alone would, and in GaN it picks the dislocation that gathers more Al, but not the one that gathers more Mg. Binding energies in other hosts, and the charge levels, are unchecked. In 15 repeats, a cell with 1.8 times the atoms changed r²SCAN's binding by 0.025 eV (3%) on average, and by up to 0.08 eV (20%) for a charged dopant in GaAs. In 5, a longer line changed it by 0.016 eV (1%) on average. In 29 random cases, two searches from different seeds, one twice as wide and neither with exchanges of atoms, gave main values within 0.05 eV in 25. For a vacancy and an interstitial in SiC they differed by 0.6 and 0.7 eV (19 and 66%). In 6 cases the energy at some charge differed by over 0.1 eV, so the other charges and the levels are less sure. On 67 bindings in 14 semiconductors, r²SCAN in VASP differed by 0.024 eV (2%) on average, and at most by 0.18 eV (43%), for Cu in InP. That leaves out five in which VASP ended in another spin state, and those in which it gave no value. In 58 tests of r²SCAN, PBEsol and RPBE on small cells, these settings gave forces within 0.5% of those at 600 eV with the default cores.", "doubts": ["Some of these results are doubtful; see the notes after them."], "charge": {"at_the_core": 0, "in_the_perfect_crystal": 0}, "binding_energy_eV": {"r²SCAN": 0.83, "HSE06": 0.8, "dielectric-dependent r²SCAN hybrid": 0.82}, "agreement": "All find attraction. They span 0.03 eV, or 4% of their mean size.", "by_charge": {"+2": {"r²SCAN at the core": "3 Ga + 1 As at 2.66–2.79 Å, 0.0 μB, but not stable while the clean core is neutral, so the core itself may hold these carriers", "r²SCAN in the perfect crystal": "leaves holes in a band"}, "+1": {"r²SCAN at the core": "3 Ga + 1 As at 2.65–2.79 Å, 1.0 μB, but not stable while the clean core is neutral, so the core itself may hold these carriers", "r²SCAN in the perfect crystal": "not calculated"}, "0": {"r²SCAN at the core": "3 Ga + 2 As at 2.69–3.24 Å, 0.0 μB", "r²SCAN in the perfect crystal": "4 Ga at 2.64 Å, 0.0 μB", "binding_eV": {"r²SCAN": 0.83, "HSE06": 0.8}}, "−1": {"r²SCAN at the core": "3 Ga + 2 As at 2.70–3.29 Å, 1.0 μB, but not stable while the clean core is neutral, so the core itself may hold these carriers", "r²SCAN in the perfect crystal": "not calculated"}, "−2": {"r²SCAN at the core": "3 Ga at 2.66–2.69 Å, 0.0 μB, but not stable while the clean core is neutral, so the core itself may hold these carriers", "r²SCAN in the perfect crystal": "leaves electrons in a band"}}, "charge_levels": {"about": "Transitions between the charges that count, in eV above the perfect crystal's valence edge, so with no shallow, hydrogen-like ones. HSE06 has only the charges that r²SCAN makes stable, or nearly so, in or near its gap, at the core or in the crystal. The core's are given only within the window in which the clean core stays neutral, as judged by the clean array's bands and by opening or forming a bond to trap two carriers, with like trials of one. Here it's narrowed by a deeper trap, which separate runs found by relaxing a guest's charged form without the guest.", "r²SCAN": {"crystal's_gap": 0.96, "in_the_perfect_crystal": "none found", "window": [0.5, 0.77], "at_the_core": "none found", "binding_eV_with_the_Fermi_level_at_the_window's_ends": [0.83, 0.83]}, "HSE06": {"crystal's_gap": 1.36, "in_the_perfect_crystal": "none found", "window": [0.74, 1.06], "at_the_core": "none found", "binding_eV_with_the_Fermi_level_at_the_window's_ends": [0.8, 0.8]}}, "by_place": {"about": "r²SCAN's binding at each unlike place that it relaxed, with the charge 0 there and in the perfect crystal. ", "columns": ["x from the core's middle (Å)", "y", "the clean site's volume (% over the crystal's)", "nearest atoms", "binding (eV)"], "rows": [[1.0, -0.9, 12.4, "3 Ga + 2 As at 2.69–3.24 Å", 0.83], [-1.0, -3.8, 13.4, "3 Ga + 1 As at 2.71–2.78 Å", 0.72], [-2.7, 0.0, 13.5, "4 Ga at 2.66–2.82 Å", 0.71], [-0.7, 4.3, -2.9, "3 Ga + 1 As at 2.64–2.86 Å", 0.58], [0.1, 1.9, -2.3, "3 Ga + 1 As at 2.65–2.78 Å", 0.56], [0.7, 0.5, 13.4, "3 Ga + 1 As at 2.64–3.04 Å", 0.46], [-9.4, -9.8, 0.1, "4 Ga at 2.64–2.65 Å", 0.02, "between the dislocations"], [-1.1, -3.8, 13.4, "3 Ga + 2 As at 2.79–3.41 Å", -0.38], [3.7, 1.8, -6.0, "4 Ga at 2.60–2.62 Å", -0.4]]}, "structures_in_r²SCAN": {"about": "Of the main states. Atoms are given in Å from the guest, with z along the line, and at the core y normal to {111}. The crystal's nearest neighbours are 2.45 Å apart. A Löwdin charge depends on its basis, and suits only a comparison of the two places.", "clean_core": {"period_ang": 8.02, "in_8.02_ang_of_line": {"rings_of_3_4_5_or_7_atoms": {"5": 7, "7": 7}, "atoms_without_their_four_usual_neighbours": {"As bonded to 1 As and 2 Ga": 1, "As bonded to 1 As and 3 Ga": 5, "As bonded to 3 Ga": 1}}, "shortest_and_longest_bonds_ang": {"Ga–As": [2.4, 2.64], "As–As": [2.52, 2.53]}, "least_and_greatest_bond_angle_deg": [88, 135]}, "at_the_core": {"ang_from_the_core's_middle": 1.4, "side": "the extra half-plane's (compressed)", "clean_site's_Voronoi_volume_percent_over_the_crystal's": 12.4, "clean_site's_neighbours": {"As": 1, "Ga": 2}, "electron's_potential_energy_at_the_clean_site_over_the_far_atoms'_eV": 0.2, "nearest_atoms": "3 Ga + 2 As at 2.69–3.24 Å", "ang_off_its_site": 0.22, "host_atoms_that_moved_over_0.3_bonds": 0, "Lowdin_charge_e": 0.25, "moment_added_to_the_cell_muB": 0.0, "atoms": ["Bi 0.00 0.00 0.00", "Ga 0.28 -2.56 -0.76", "Ga 2.62 0.32 -0.61", "As 0.31 -0.32 2.77", "As -0.39 1.76 -2.47", "Ga -1.76 2.63 -0.66", "As -0.88 2.93 1.75", "As 2.71 2.72 -0.69", "As 1.28 -3.54 1.30", "As -2.06 -3.07 -1.50", "Ga 1.56 3.44 1.34", "Ga -1.40 1.30 3.52", "As -3.85 1.01 -0.76", "As 3.82 -0.49 1.32", "Ga 2.61 0.30 3.27", "Ga 0.28 -2.62 3.39"]}, "in_the_perfect_crystal": {"nearest_atoms": "4 Ga at 2.64 Å", "ang_off_its_site": 0.0, "host_atoms_that_moved_over_0.3_bonds": 0, "Lowdin_charge_e": 0.2, "moment_added_to_the_cell_muB": 0.0, "relaxation_volume_from_the_cell's_pressure_ang3": 15.7, "atoms": ["Bi 0.00 0.00 0.00", "Ga -1.25 0.88 2.15", "Ga -1.25 0.88 -2.15", "Ga 0.00 -2.64 0.00", "Ga 2.49 0.88 0.00", "As 0.00 0.00 4.05", "As 0.00 0.00 -4.05", "As 3.52 0.00 2.03", "As 1.17 -3.32 2.03", "As 3.52 0.00 -2.03", "As 1.17 -3.32 -2.03", "As 2.35 3.32 0.00", "As -2.35 -3.32 0.00", "As -3.52 0.00 -2.03", "As -1.18 3.32 -2.03", "As -1.18 3.32 2.03", "As -3.52 0.00 2.03"]}}, "notes_on_the_results": {"doubts": ["With the guest replaced by As again, the dislocation relaxed up to 0.28 eV below the clean cell in r²SCAN. In every method such a fall is taken off the binding of each state whose core has changed in that way, which the main one's hasn't. A state that is only about halfway there is unsure by the whole fall, and a level includes any difference between its two charges' falls."]}, "run_times": ["r²SCAN relaxation of the host alone in the dipole's cell, with a search for lower electronic states, in our DFT code (616 atoms): 56 s on one H200.", "a search of a defect's sites and shapes, with the learned potential PET-MAD, 2 runs (576 to 616 atoms): 198 to 242 s each on 16 vCPUs (AMD EPYC).", "r²SCAN relaxation of the defect in the dipole's cell, with a search for lower electronic states, in our DFT code, 40 runs (616 atoms): 54 to 361 s each on one H100.", "relaxations with a learned potential, and not DFT, 8 runs (576 to 616 atoms): 4 to 10 s each on one shared H100.", "r²SCAN relaxation of the host after the guest has left, in the dipole's cell, with a search for lower electronic states, in our DFT code, 7 runs (616 atoms): 57 to 93 s each on one H100.", "HSE06 single point of the defect in the dipole's cell, with a search for lower electronic states, in our DFT code, 5 runs (616 atoms): 120 to 163 s each on one H100.", "HSE06 single point of the host alone in the dipole's cell, with a search for lower electronic states, in our DFT code (616 atoms): 108 s on one H200.", "HSE06 single point of the host after the guest has left, in the dipole's cell, with a search for lower electronic states, in our DFT code (616 atoms): 117 s on one H100.", "r²SCAN relaxation of carriers that the clean core traps, in the dipole's cell, with a search for lower electronic states, in our DFT code, 2 runs (616 atoms): 76 to 83 s each on one H200.", "HSE06 single point of carriers that the clean core traps, in the dipole's cell, with a search for lower electronic states, in our DFT code (616 atoms): 102 s on one H200.", "r²SCAN relaxation of carriers that the clean core traps, in the dipole's cell, with a search for lower electronic states, in our DFT code, 6 runs (616 atoms): 65 to 167 s each on one H100.", "HSE06 single point of carriers that the clean core traps, in the dipole's cell, with a search for lower electronic states, in our DFT code, 2 runs (616 atoms): 119 to 142 s each on one H100.", "dielectric-dependent r²SCAN hybrid single point of the defect in the dipole's cell, with a search for lower electronic states, in our DFT code (616 atoms): 153 s on one H100.", "dielectric-dependent r²SCAN hybrid single point of the host alone in the dipole's cell, with a search for lower electronic states, in our DFT code (616 atoms): 134 s on one H200.", "r²SCAN relaxation of the host alone in the perfect supercell, with a search for lower electronic states, in our DFT code (576 atoms): 41 s on one H100.", "r²SCAN relaxation of the defect in the perfect supercell, with a search for lower electronic states, in our DFT code, 3 runs (576 atoms): 45 to 57 s each on one H200.", "HSE06 single point of the defect in the perfect supercell, with a search for lower electronic states, in our DFT code (576 atoms): 88 s on one H200.", "HSE06 single point of the host alone in the perfect supercell, with a search for lower electronic states, in our DFT code (576 atoms): 87 s on one H200.", "dielectric-dependent r²SCAN hybrid single point of the defect in the perfect supercell, with a search for lower electronic states, in our DFT code (576 atoms): 126 s on one H100.", "dielectric-dependent r²SCAN hybrid single point of the host alone in the perfect supercell, with a search for lower electronic states, in our DFT code (576 atoms): 114 s on one H200."]}